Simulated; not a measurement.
{"formula": "C20H36BrCuN4", "space_group": "I-4m2", "property": "refractive index and optical absorption", "method": {"name": "r²SCAN+rVV10 by independent particles, moved to HSE06's gap, without excitons, local fields, phonons or spin–orbit coupling", "program": "dft", "known_error": "In our tests on three crystals of molecules or rare-gas atoms the refractive index was 6 to 9% too high, partly because their relaxed cells are denser than the measured ones."}, "notes": ["The onsets rest on HSE06's gap, which is too narrow in such crystals, and leave out excitons, which lower a real edge and so take back much of that error, or reverse it. In our two tests, that gap lay 0.3 and 0.4 eV above the measured edge of absorption.", "Coordinates of k are in the reciprocal axes of the conventional cell.", "The remaining notes are on the crystal's structure and ground state.", "r²SCAN+rVV10 puts Cu's and Ag's filled d levels too high, so such a compound's gap is typically 0.6 to 1.1 eV too narrow, and can close."], "caution": "Some of these results are doubtful; see the notes after them.", "values": {"refractive_index_at_long_wavelengths": 1.59, "electronic_permittivity": 2.52, "refractive_index_at_589_nm": 1.61, "refractive_index_at_589_nm_by_polarisation": {"across c": 1.62, "along c": 1.59}, "birefringence_at_long_wavelengths": 0.021, "birefringence_at_589_nm": 0.023, "abbe_number": 39, "onset_of_direct_absorption_at_1_per_μm_eV": 4.82, "onset_above_band_gap_eV": 0.12, "onset_of_direct_absorption_at_10_per_μm_eV": 5.84, "direct_absorption_at_589_nm_per_μm": 0, "efficiency_of_an_ideal_solar_cell_0.5_μm_thick_by_direct_absorption_percent": 0.0}, "structure": {"cell": {"a": 15.107, "c": 5.504}, "sites": [["N", "8i", 0.1694, 0, 0.3079], ["H", "8i", 0.3902, 0, 0.336], ["H", "16j", 0.0585, 0.3224, 0.8727], ["H", "16j", 0.0847, 0.2041, 0.2771], ["H", "16j", 0.081, 0.3214, 0.3126], ["H", "16j", 0.1425, 0.2556, 0.5208], ["Cu", "2a", 0, 0, 0], ["C", "8i", 0.1042, 0, 0.1963], ["C", "8i", 0.2532, 0, 0.4337], ["C", "8i", 0.3265, 0, 0.2427], ["C", "16j", 0.083, 0.2582, 0.4085], ["Br", "2c", 0, 0.5, 0.25]], "relaxed_in": "r²SCAN+rVV10", "starting_structure": "a measured one from the Crystallography Open Database"}, "ground_state": {"method": "r²SCAN+rVV10", "program": "dft", "energy_above_hull_meV_per_atom": 157, "magnetic_order": "none"}, "notes_on_the_results": {"notes": ["Every transition is moved up by 0.93 eV, which makes the least direct gap 4.75 eV, as in HSE06. The band gap in HSE06 is 4.70 eV, and without phonons nothing is absorbed between the two.", "The transition across r²SCAN+rVV10's least direct gap, at the zone-boundary point k = (0.5, 0.5, 0), is weak: its Kane energy 2|p|²/m is 0.01 eV, as a mean over polarisations (0.00 across c and 0.04 along c). The first transition at that point whose mean Kane energy is 1 eV or more lies 1.42 eV higher.", "The polarisations' onsets lie close together: their spread, from where one reaches 1 per μm to where all do, is 0.01 eV.", "Up to 12 eV, the mean ε₂, smoothed by 0.1 eV, has 5 peaks, of which the lowest in energy and the most prominent are 2.1 at 6.0 eV, 2.0 at 7.0 eV, 2.7 at 8.1 eV and 1.7 at 10.7 eV.", "Spin–orbit coupling, which is left out, narrows the band gap by 0.09 eV, and may move the onsets by as much."]}, "run_times": {"this_property": ["HSE06 single point with band energies (62 atoms, 24 k-points, bands at 2 k-points): 44 s on 32 vCPUs (AMD EPYC).", "r²SCAN+rVV10 single point with independent-particle optics (62 atoms, 24 k-points, 232 bands, k·p interpolation between the k-points): 32 s on 16 vCPUs (AMD EPYC).", "r²SCAN+rVV10 single point with independent-particle optics (62 atoms, 24 k-points, 1 k-point for the optics, 94 empty bands): 32 s on 16 vCPUs (AMD EPYC).", "Together these used 41 vCPU-minutes."]}}